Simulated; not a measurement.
{"formula": "SrCu2SiS4", "space_group": "I-42m", "property": "surface energy and band edges", "of": {"face": "(1 0 0)", "termination": "2 S, with SrCu2Si at 1.21 Å beneath it as cut"}, "method": {"name": "r²SCAN on a slab, with HSE06 for the band edges that are marked so", "program": "dft", "known_error": "In our tests on ten faces, ionisation energies were on average 0.4 eV off in HSE06 and 0.8 in r²SCAN, and up to 1.1 and 1.7 too low (MgO), and seven faces' affinities 0.3 and 0.4 eV off on average, and up to 0.9 and 1.2; the surface energy is untested."}, "notes": ["The cut breaks 7.9 Cu–S (2.38 Å) and 7.9 Sr–S (2.96 Å) bonds per nm², for the two new faces together.", "The slab is bare and stoichiometric. A learned potential (PET-OMat) chose its cut and starting positions, from which r²SCAN relaxed it, with its middle held. A reconstruction may have been missed.", "The remaining notes are on the crystal's structure and ground state.", "r²SCAN puts Cu's and Ag's filled d levels too high, so such a compound's gap is typically 0.6 to 1.1 eV too narrow, and can close."], "values": {"surface_energy_J_per_m2": 0.44, "ionisation_energy_eV": 4.93, "electron_affinity_eV": 3.21, "ionisation_energy_hse06_eV": 5.59, "electron_affinity_hse06_eV": 3.05, "gap_at_face_eV": 1.72, "tensile_surface_stress_averaged_over_directions_N_per_m": 1.8, "outer_atoms_move_out_from_slab_middle_A": {"S": 0.07}}, "structure": {"cell": {"a": 6.21, "c": 8.189}, "sites": [["Sr", "2a", 0, 0, 0], ["Cu", "4d", 0, 0.5, 0.25], ["Si", "2b", 0, 0, 0.5], ["S", "8i", 0.1953, 0.1953, 0.3467]], "relaxed_in": "r²SCAN", "starting_structure": "a calculated one from the Alexandria database", "slab": {"atoms": 48, "thickness_A": 18.6, "surface_cell": {"a": 6.21, "b": 8.19, "gamma": 90.0}}}, "ground_state": {"method": "r²SCAN", "program": "dft", "energy_above_hull_meV_per_atom": 31, "magnetic_order": "none"}, "run_times": {"this_property": ["The learned potential PET-OMat, first guess at the structure, which DFT may not use (8 atoms): 8 s on 4 vCPUs (AMD EPYC).", "The learned potential PET-OMat, screening and relaxations of candidate slabs, 3 runs (at most 128 atoms): from 64 s (1 face) to 4.3 min (13 faces) on 16 vCPUs (Intel Xeon), summing to 6.6 min.", "r²SCAN relaxation in a fixed cell, 5 runs (cell with vacuum): from 14 s (24 atoms, 9 k-points, 6 steps) to 46 s (48 atoms, 6 k-points, 8 steps) on 16 vCPUs (Intel Xeon), summing to 2.4 min.", "r²SCAN single point, 7 runs: from 12 s (8 atoms, 96 k-points) to 52 s (32 atoms, 12 k-points, cell with vacuum) on 4 vCPUs (Intel Xeon), summing to 3.4 min.", "r²SCAN single point, 3 runs (cell with vacuum): from 29 s (48 atoms, 8 k-points) to 34 s (48 atoms, 12 k-points) on 16 vCPUs (Intel Xeon), summing to 96 s.", "r²SCAN single point with band energies, 2 runs (bands at 16 k-points, cell with vacuum): 53 s (40 atoms, 16 k-points) and 82 s (48 atoms, 12 k-points) on 16 vCPUs (Intel Xeon).", "r²SCAN single point with band energies (8 atoms, 75 k-points, bands at 1 k-point): 7 s on 4 vCPUs (Intel Xeon).", "HSE06 single point with band energies (8 atoms, 75 k-points, bands at 4 k-points): 15 s on 16 vCPUs (Intel Xeon).", "HSE06 single point, 2 runs (4 k-points, cell with vacuum): 19 s (24 atoms) and 30 s (32 atoms) on 16 vCPUs (Intel Xeon).", "Together these used 4.0 vCPU-hours.", "These runs were for 3 cuts of its faces together."]}}